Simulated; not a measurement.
{"conductor": "ZrN (rock salt)", "space_group": "Fm-3m (225)", "shape": "a free-standing (110) film", "atoms_in_the_bare_cut's_repeat": "Zr11N11", "nominal_thickness_nm_at_r²SCAN's_lattice": 1.78, "series": ["The (110) films of ZrN (rock salt)", "Conductors' bare films of about 1.8 nm in thickness"], "about": "The ballistic conductance counts the channels that are open along the current, with the atoms at rest. It's the most that this perfect periodic structure could pass, with ideal contacts, and isn't a resistivity: a real line conducts far less once it's longer than a mean free path, and roughness can scatter its surface's states most.", "method": "Plane-wave PAW DFT in VASP, in r²SCAN, PBEsol and RPBE, at 450 eV, with the datasets N and Zr_sv, about 15 Å of vacuum and no dipole correction. The structure is r²SCAN's, and in PBEsol and RPBE it's scaled evenly to that method's own bulk volume, without being relaxed again. The self-consistent run, which gives the work function, has a Gaussian smearing of 0.06 eV, and k-points that span 60 Å or more. In its fixed potential we took the bands and their slopes at 140 k-points in r²SCAN. Our own script then continued each level linearly across its cell of that mesh, found the chemical potential at 300 K, and averaged the number of open channels over the electrons' energies. The bulk's values are calculated likewise, along the same direction. The nominal thickness is that of a layer that holds the conductor's atoms at the bulk's mean volume for an atom. The excess energy is at 0 K, over as much of the bulk crystal as its atoms make. 1 fΩ m² is 10⁻¹⁵ Ω m², and one quantum is 77.5 µS.", "structure_found_by": "It's a flat cut through the crystal. It keeps r²SCAN's bulk lattice along its plane, in the shortest repeat. PBEsol relaxed all its atoms, both as cut and from a shaken start with no symmetry. The shaken one ended no lower, to within 7 meV, so r²SCAN then relaxed the other. Longer repeats and other packings weren't searched, so it needn't be the lowest form, and a real film might reconstruct or break up. r²SCAN's relaxation has 0.1 eV of smearing, and k-points that span 40 Å or more. With those it also tried a start with parallel moments and one with mixed signs. The cell is 0.081 eV lower with moments, so it was relaxed again with them, and the other methods start from those. Each method's final run also started from larger moments, whose state is taken, with no further relaxation, if it's over 3 meV lower. Another magnetic order may be lower still.", "tests": "Our sums gave free electrons' exact conductance within 1% in one, two and three dimensions, but they can miscount at a node or a small gap, usually upwards, unless the mesh there is very fine. Several metals' bulk conductances are within about 1% of those that a second code, our DFT code, gave by another method, and CoSi's and CuAl2's within 3%. A finer mesh moved most tested bulks' by at most about 1%. In seven films, of Cu, Ru, Mo, NiAl, MoP, CoSi and NbAs, a cutoff of 600 eV, 5 Å more vacuum, denser k-points or a finer mesh for the bands moved r²SCAN's conductance by at most 1.1%, its excess energy by 0.4% and its work function by 0.03 eV (0.7%). ", "lab_check": "The conductance hasn't been checked against measurements. The work functions missed our check, on 24 clean faces of ten elements, in films of 1.5 nm or more, against Derry, Kern and Worth's recommended values (as arXiv:1902.07811 quotes them). On average r²SCAN's were 0.28 eV (5.9%) off, PBEsol's 0.20 eV (4.2%) and RPBE's 0.41 eV (8.7%), mostly too low, where our mark was 5%. Their changes between faces were 38 to 43% off, against a mark of 35%, though about 89% had the right sign.", "doubts": ["Some of these results are doubtful; see the notes after them."], "results": {"r²SCAN": {"ballistic_conductance_along": {"[1-10]": {"in_quanta_of_2e2_over_h_per_nm_of_width": 19.1, "per_area_of_the_cross_section_per_fOhm_m2": 0.829, "the_bulk's_per_fOhm_m2": 1.13, "over_the_bulk's": 0.735, "quanta_with_the_chemical_potential_shifted_by_eV": {"-0.2": 17.5, "-0.1": 18.0, "+0.1": 19.5, "+0.2": 18.6}, "percent_in_the_up_spin": 50, "conductivity_over_the_bulk's_if_all_states_had_one_lifetime": 0.5}, "[001]": {"in_quanta_of_2e2_over_h_per_nm_of_width": 20.0, "per_area_of_the_cross_section_per_fOhm_m2": 0.869, "the_bulk's_per_fOhm_m2": 1.05, "over_the_bulk's": 0.828, "quanta_with_the_chemical_potential_shifted_by_eV": {"-0.2": 17.6, "-0.1": 18.9, "+0.1": 20.9, "+0.2": 21.5}, "percent_in_the_up_spin": 51, "conductivity_over_the_bulk's_if_all_states_had_one_lifetime": 0.695}}, "density_of_states_at_the_chemical_potential_per_eV_and_atom_of_the_conductor": 0.377, "the_bulk's_density_of_states": 0.323, "work_function_eV": 3.58, "excess_energy_eV_per_atom": 0.231, "excess_energy_per_nominal_surface_J_m2": 2.74, "moments_in_the_atoms'_spheres_muB": {"least": -0.02, "most": 0.28, "sum": 0.53}}, "PBEsol": {"lengths_scaled_by": 0.9931, "ballistic_conductance_along": {"[1-10]": {"in_quanta_of_2e2_over_h_per_nm_of_width": 20.4, "per_area_of_the_cross_section_per_fOhm_m2": 0.893, "the_bulk's_per_fOhm_m2": 1.14, "over_the_bulk's": 0.78, "quanta_with_the_chemical_potential_shifted_by_eV": {"-0.2": 18.2, "-0.1": 18.9, "+0.1": 20.6, "+0.2": 19.1}, "percent_in_the_up_spin": 51, "conductivity_over_the_bulk's_if_all_states_had_one_lifetime": 0.495}, "[001]": {"in_quanta_of_2e2_over_h_per_nm_of_width": 20.4, "per_area_of_the_cross_section_per_fOhm_m2": 0.892, "the_bulk's_per_fOhm_m2": 1.06, "over_the_bulk's": 0.842, "quanta_with_the_chemical_potential_shifted_by_eV": {"-0.2": 18.2, "-0.1": 18.9, "+0.1": 20.5, "+0.2": 20.8}, "percent_in_the_up_spin": 50, "conductivity_over_the_bulk's_if_all_states_had_one_lifetime": 0.655}}, "density_of_states_at_the_chemical_potential_per_eV_and_atom_of_the_conductor": 0.442, "the_bulk's_density_of_states": 0.324, "work_function_eV": 3.31, "excess_energy_eV_per_atom": 0.245, "excess_energy_per_nominal_surface_J_m2": 2.95, "moments_in_the_atoms'_spheres_muB": {"least": -0.01, "most": 0.15, "sum": 0.27}}, "RPBE": {"lengths_scaled_by": 1.0071, "ballistic_conductance_along": {"[1-10]": {"in_quanta_of_2e2_over_h_per_nm_of_width": 19.5, "per_area_of_the_cross_section_per_fOhm_m2": 0.844, "the_bulk's_per_fOhm_m2": 1.11, "over_the_bulk's": 0.758, "quanta_with_the_chemical_potential_shifted_by_eV": {"-0.2": 17.8, "-0.1": 17.9, "+0.1": 19.8, "+0.2": 19.1}, "percent_in_the_up_spin": 51, "conductivity_over_the_bulk's_if_all_states_had_one_lifetime": 0.489}, "[001]": {"in_quanta_of_2e2_over_h_per_nm_of_width": 19.5, "per_area_of_the_cross_section_per_fOhm_m2": 0.843, "the_bulk's_per_fOhm_m2": 1.03, "over_the_bulk's": 0.819, "quanta_with_the_chemical_potential_shifted_by_eV": {"-0.2": 17.6, "-0.1": 18.5, "+0.1": 20.2, "+0.2": 20.9}, "percent_in_the_up_spin": 50, "conductivity_over_the_bulk's_if_all_states_had_one_lifetime": 0.664}}, "density_of_states_at_the_chemical_potential_per_eV_and_atom_of_the_conductor": 0.445, "the_bulk's_density_of_states": 0.344, "work_function_eV": 3.3, "excess_energy_eV_per_atom": 0.201, "excess_energy_per_nominal_surface_J_m2": 2.36, "moments_in_the_atoms'_spheres_muB": {"least": -0.01, "most": 0.22, "sum": 0.43}}, "PBEsol+SOC": {"no_result": "It's magnetic in PBEsol, and we added spin–orbit coupling only where there are no moments."}}, "agreement_on_the_conductance_per_area": {"[1-10]": {"range_across_methods_as_percent_of_their_mean": 8, "it_is": "below the bulk's in every method"}, "[001]": {"range_across_methods_as_percent_of_their_mean": 6, "it_is": "below the bulk's in every method"}}, "inside_the_film": {"about": "In r²SCAN. The shares of the conductance along [1-10] weigh each state by its projections on the atoms' spheres, which favour d orbitals.", "layers": 11, "spacings_of_the_top_layers_in_the_bulk_and_here_A": [[1.62, 1.453], [1.62, 1.689], [1.62, 1.629]], "percent_of_the_conductance_by_layer_from_the_top": [["ZrN", 12.0], ["ZrN", 6.4], ["ZrN", 8.5], ["ZrN", 9.6], ["ZrN", 9.4], ["ZrN", 8.3], ["ZrN", 9.4], ["ZrN", 9.6], ["ZrN", 8.5], ["ZrN", 6.4], ["ZrN", 12.0]]}, "structure_in_r²SCAN": {"repeat_A": [[3.2402, 0.0, 0.0], [0.0, 4.5823, 0.0]], "currents'_directions": {"[1-10]": [1.0, 0.0, 0.0], "[001]": [0.0, 1.0, 0.0]}, "atoms_A": [["N", 0.0, 2.291, 7.631], ["Zr", 0.0, 0.0, 7.55], ["N", 1.62, 0.0, 9.061], ["Zr", 1.62, 2.291, 9.026], ["N", 0.0, 2.291, 10.749], ["Zr", 0.0, 0.0, 10.714], ["N", 1.62, 0.0, 12.358], ["Zr", 1.62, 2.291, 12.364], ["N", 0.0, 2.291, 13.965], ["Zr", 0.0, 0.0, 13.993], ["N", 1.62, 0.0, 15.6], ["Zr", 1.62, 2.291, 15.6], ["N", 0.0, 2.291, 17.235], ["Zr", 0.0, 0.0, 17.207], ["N", 1.62, 0.0, 18.842], ["Zr", 1.62, 2.291, 18.836], ["N", 0.0, 2.291, 20.451], ["Zr", 0.0, 0.0, 20.486], ["N", 1.62, 0.0, 22.139], ["Zr", 1.62, 2.291, 22.174], ["N", 0.0, 2.291, 23.569], ["Zr", 0.0, 0.0, 23.65]], "their_moments_muB": [-0.01, 0.27, 0.0, 0.01, 0.0, -0.03, 0.0, 0.01, 0.0, 0.0, 0.0, -0.01, 0.0, 0.0, 0.0, 0.01, 0.0, -0.03, 0.0, 0.01, -0.01, 0.27]}, "notes_on_the_results": {"doubts": ["It has moments in r²SCAN, unlike the bulk in these runs. r²SCAN tends to overestimate a metal's moments, so they may be too large or spurious."]}, "run_times": ["r²SCAN relaxation of a bulk crystal, in VASP, 2 runs (2 atoms): 19 to 39 s each on 16 vCPUs (AMD EPYC, Intel Xeon).", "r²SCAN bands of a bulk crystal, in VASP (2 atoms): 324 s on 16 vCPUs (Intel Xeon).", "PBEsol relaxation of a bulk crystal, in VASP, 2 runs (2 atoms): 15 to 22 s each on 16 vCPUs (AMD EPYC).", "PBEsol bands of a bulk crystal, in VASP (2 atoms): 155 s on 16 vCPUs (AMD EPYC).", "RPBE relaxation of a bulk crystal, in VASP, 2 runs (2 atoms): 8 to 14 s each on 16 vCPUs (AMD EPYC, Intel Xeon).", "RPBE bands of a bulk crystal, in VASP (2 atoms): 183 s on 16 vCPUs (Intel Xeon).", "PBEsol bands with spin–orbit coupling of a bulk crystal, in VASP (2 atoms): 1,030 s on 16 vCPUs (AMD EPYC).", "PBEsol relaxation of a film, in VASP, 2 runs (22 atoms): 1,137 to 1,909 s each on 16 vCPUs (AMD EPYC).", "r²SCAN relaxation of a film, in VASP, 2 runs (22 atoms): 2,548 to 5,815 s each on 16 vCPUs (AMD EPYC, Intel Xeon).", "r²SCAN single point of a film, in VASP, 3 runs (22 atoms): 1,743 to 4,002 s each on 16 vCPUs (AMD EPYC).", "r²SCAN bands of a film, in VASP (22 atoms): 12,498 s on 16 vCPUs (AMD EPYC).", "r²SCAN single point of a bulk crystal, in VASP (2 atoms): 100 s on 16 vCPUs (AMD EPYC).", "PBEsol bands of a film, in VASP (22 atoms): 4,300 s on 16 vCPUs (Intel Xeon).", "PBEsol single point of a film, in VASP (22 atoms): 1,480 s on 16 vCPUs (Intel Xeon).", "PBEsol single point of a bulk crystal, in VASP (2 atoms): 70 s on 16 vCPUs (AMD EPYC).", "RPBE bands of a film, in VASP (22 atoms): 5,134 s on 16 vCPUs (Intel Xeon).", "RPBE single point of a film, in VASP (22 atoms): 1,599 s on 16 vCPUs (AMD EPYC).", "RPBE single point of a bulk crystal, in VASP (2 atoms): 92 s on 16 vCPUs (Intel Xeon)."]}